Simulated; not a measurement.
{"formula": "Na2NiO2", "space_group": "Cmc2_1", "property": "lattice thermal conductivity", "of": {"temperature_K": 600}, "method": {"name": "the phonons' Boltzmann equation with three-phonon, four-phonon and isotope scattering, and wave-like tunnelling between branches, on forces from r²SCAN+U", "program": "The DFT code, phono3py 4.13 and FourPhonon 1.3, with our own scripts for the force constants", "known_error": "In our test of r²SCAN near 300 K on 7 crystals with such strongly damped phonons, it was typically a factor of 1.4 from the measured value, and mostly too low."}, "notes": ["The conductivity is a mean over directions, for the perfect lattice as it is at 0 K, whether or not that survives to this temperature.", "The force constants were fitted to the forces in 142 randomly displaced supercells, with Born charges found by perturbation theory with r²SCAN+U.", "The strongest bonds set the cubic forces' share, which says little of a loosely held atom.", "The carriers' medians are weighted by the heat that each mode carries, and that of the free path needn't be the product of the other two. These medians follow whichever modes still carry the heat, so more scattering can raise them.", "The carriers' speed along a direction is only its part that way, and the figures that name no direction are of the mean.", "Branches are counted from the lowest at each wavevector.", "The phonons' mesh has 850 wavevectors, and a listed mode's share of the heat is that of all its equivalent wavevectors together. The modes nearest Γ also stand for the longer waves that the mesh misses, so their shares, and those of the lowest frequencies, depend on the mesh. The four-phonon rates are sampled at random, so the lifetime and share of a mode that is scattered mostly that way can be far off.", "Tunnelling between branches is in the conductivity, and is left out of the shares of the heat and of the medians.", "An element's sites are numbered in the order in which the structure lists them.", "Wavevectors q are in the reciprocal axes of the conventional cell.", "The remaining notes are on the crystal's structure and ground state.", "In a compound of low-spin Fe, Co or Ni without moments, the gap in r²SCAN+U can be too wide as well as too narrow."], "caution": "Some of these results are doubtful; see the notes after them.", "values": {"conductivity_W_per_m_K": 4.6, "conductivity_by_axis_W_per_m_K": {"a": 9.9, "b": 2.2, "c": 1.8}, "isotopically_pure_conductivity_W_per_m_K": 4.7, "conductivity_in_100_nm_grains_W_per_m_K": 4.2, "conductivity_by_axis_within_one_100_nm_grain_W_per_m_K": {"a": 9.0, "b": 2.0, "c": 1.7}, "frequency_below_which_heat_is_carried_in_100_nm_grains_cm-1": {"50%": 121, "90%": 302}, "percent_of_heat_by_the_lowest_three_branches_in_100_nm_grains": 46, "lattice_thermal_diffusivity_mm2_per_s": 1.4, "isochoric_heat_capacity_MJ_per_m3_K": 3.37, "heat_carriers": {"median_free_path_nm": 5.9, "median_speed_km_per_s": 3.8, "median_lifetime_ps": 1.3, "percent_of_heat_capacity_that_carries_half_the_heat": 2.7}, "heat_carriers_along_the_best_direction": {"median_speed_km_per_s": 3.9, "median_lifetime_ps": 1.2, "percent_of_heat_capacity_that_carries_half_the_heat": 2.2}, "heat_carriers_along_the_worst_direction": {"median_speed_km_per_s": 2.3, "median_lifetime_ps": 1.4, "percent_of_heat_capacity_that_carries_half_the_heat": 0.87}, "frequency_below_which_heat_is_carried_cm-1": {"50%": 117, "90%": 300}, "percent_of_heat_by_frequency_cm-1": {"0 to 50": 11, "50 to 100": 33, "100 to 150": 24, "150 to 200": 11, "200 to 250": 7, "250 to 300": 4, "300 to 350": 4, "350 to 400": 1, "over 400": 4}, "percent_of_heat_by_branch": {"1": 14, "2": 16, "3": 20, "4": 11, "5": 9, "6": 3, "7 to 30": 28}, "modes_that_carry_the_most_heat": [{"branch": 3, "at": "q = (1/17, 0, 0)", "equivalent_wavevectors": 2, "frequency_cm-1": 60, "speed_km_per_s": 8.3, "lifetime_ps": 14, "percent_of_heat": 3.6}, {"branch": 3, "at": "q = (1/17, 1/5, 0)", "equivalent_wavevectors": 4, "frequency_cm-1": 65, "speed_km_per_s": 7.7, "lifetime_ps": 6.0, "percent_of_heat": 2.3}, {"branch": 3, "at": "q = (0, 1/5, 0)", "equivalent_wavevectors": 2, "frequency_cm-1": 34, "speed_km_per_s": 5.1, "lifetime_ps": 16, "percent_of_heat": 1.4}, {"branch": 2, "at": "q = (1/17, 1/5, 0)", "equivalent_wavevectors": 4, "frequency_cm-1": 38, "speed_km_per_s": 3.9, "lifetime_ps": 13, "percent_of_heat": 1.3}, {"branch": 3, "at": "q = (1/17, 0, 1/5)", "equivalent_wavevectors": 4, "frequency_cm-1": 61, "speed_km_per_s": 7.9, "lifetime_ps": 2.8, "percent_of_heat": 1.3}, {"branch": 2, "at": "q = (1/17, 1/5, 1/5)", "equivalent_wavevectors": 8, "frequency_cm-1": 57, "speed_km_per_s": 4.6, "lifetime_ps": 4.0, "percent_of_heat": 1.1}, {"branch": 2, "at": "q = (1/17, 1/5, 2/5)", "equivalent_wavevectors": 8, "frequency_cm-1": 65, "speed_km_per_s": 6.8, "lifetime_ps": 2.0, "percent_of_heat": 0.9}, {"branch": 3, "at": "q = (1/17, 2/5, 2/5)", "equivalent_wavevectors": 8, "frequency_cm-1": 74, "speed_km_per_s": 6.2, "lifetime_ps": 2.3, "percent_of_heat": 0.9}], "heat_capacity_weighted_anharmonic_linewidth_percent_of_frequency": 4.8, "that_linewidth_without_four_phonon_scattering_percent": 3.1, "cubic_forces_at_classical_thermal_displacements_percent_of_harmonic": 26, "four_phonon_percent_of_heat_carrying_phonons_scattering": 23, "tunnelling_percent_of_conductivity": 12}, "structure": {"cell": {"a": 2.811, "b": 10.034, "c": 8.233}, "sites": [["Na", "4a", 0, 0.1041, 0], ["Na", "4a", 0, 0.3501, 0.1781], ["Ni", "4a", 0, 0.3785, 0.8459], ["O", "4a", 0, 0.0199, 0.2578], ["O", "4a", 0, 0.2212, 0.4406]], "relaxed_in": "r²SCAN+U (U = 2.4 eV on Ni)", "starting_structure": "a measured one from the Crystallography Open Database"}, "ground_state": {"method": "r²SCAN+U", "program": "dft", "energy_above_hull_meV_per_atom": 0, "magnetic_order": "none"}, "notes_on_the_results": {"notes": ["The conductivity would be 37% higher without four-phonon scattering, and 5% lower in the relaxation-time approximation.", "Our own correction for the longest sound waves, which phono3py's mesh samples poorly, gives 6% of the conductivity.", "The grains' walls are taken to scatter every phonon. The conductivity in grains includes 0.57 W/(m K) of tunnelling, which was calculated again with the walls' scattering added to the modes' widths. The values by axis within one grain include tunnelling.", "Tunnelling isn't calculated again for the mean values without four-phonon scattering and with one isotope of each element, but is held at 0.57 W/(m K).", "By the fitted force constants, the lowest optical mode at Γ is 34 cm⁻¹, moving the atoms mostly along a, with 44% of its kinetic energy on Ni, 32% on Na (20% on Na1 and 12% on Na2) and 23% on O (12% on O1 and 11% on O2); and the lowest mode of the waves that double the cell, at q = (0, 0, 1/2), is 24 cm⁻¹, moving the atoms mostly along a, with 44% of its kinetic energy on Ni, 33% on Na (18% on Na1 and 15% on Na2) and 23% on O (12% on O1 and 11% on O2). Under 40 cm⁻¹ the fit can be off by tens of cm⁻¹, and can hide a weak instability. A mode can be low because its atoms are heavy, so these shares needn't show which atom is held most loosely.", "At 600 K its phonons are strongly damped. Heat then also shifts their frequencies, which is left out, and can change the value by a third or more.", "A separate calculation of its harmonic spectrum, by frozen waves, found no imaginary mode at its own wavevectors."]}, "run_times": {"this_property": ["Drawing of randomly displaced supercells: 2 s on 4 vCPUs (AMD EPYC).", "r²SCAN+U single point, 132 runs: from 10 s (30 atoms, 2×2×2 k-mesh) to 27 s (50 atoms, 2×2×2 k-mesh) on 4 vCPUs (AMD EPYC), summing to 40 min.", "r²SCAN+U single point, 14 runs (50 atoms): from 7 s to 10 s (both of those: 10 k-points) on 16 vCPUs, summing to 2.0 min.", "r²SCAN+U DFPT permittivity and Born charges with their ground state (10 atoms, 144 k-points, further k-points of its own for the field's response): 17 s on 16 vCPUs (AMD EPYC).", "phono3py and FourPhonon, phonon Boltzmann transport with three-phonon scattering and randomly sampled four-phonon processes, after a fit of force constants to given forces (10 atoms, 850 three-phonon q-points): 3.0 min on 16 vCPUs (AMD EPYC).", "Together these used 4.0 vCPU-hours."]}}